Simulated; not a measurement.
{"film": "amorphous In–Zn oxide (In:Zn = 2:1)", "defect": "one F in place of an O", "series": "F atoms in place of O in amorphous In–Zn oxide (In:Zn = 2:1), from site to site", "method": "Plane-wave PAW DFT in our DFT code, at the one k-point (¼, ¼, ¼) and at the film's own fixed lattice. r²SCAN found the structures, with the middle of a smooth cutoff at 330 eV in the searches and then at 540 eV. HSE06, DD-PBE0 and HISS are single points at those structures, at 510 eV. DD-PBE0 has 1/ε∞ = 0.246 of exact exchange, by the film's calculated ε∞, and HISS is a double range-separated hybrid. An even number of electrons was relaxed without spin, and then tested for a lower magnetic state in r²SCAN, but not in the hybrids. \"HSE06, relaxed\" is no single point, but has each structure converged again in HSE06. At each charge DFT relaxed starting structures about the site. Where a first round of those gave a form of the wanted sort, with an even number of electrons, a learned potential proposed more. The lowest form of that sort was taken, which needn't be the lowest in the cell. Where hops were searched, it then settled, step by step, into any lower minimum that it reaches with its charge kept, either over less than 0.2 eV or, if that minimum is no hop away, by a way no higher than its lowest hop. The film wasn't annealed about it. At +1 it's the ion F⁻ at the chosen O's site, or within 2.5 Å of it. At −1, r²SCAN searched for a form that traps two further electrons on metals, of which one lies within 4.2 Å of that site or of the ion. Where there is none, or the level (+1/−1) lies over the conduction edge, it's a shallow donor as far as this search shows, and any such trap is at most metastable. Its starts had the ion at or beside its site, so that form and level are for an ion that has had no time to diffuse away. Parting into a neutral vacancy and a distant ion is often lower, and is estimated apart, where both were calculated. That adds the vacancy's formation energy to that of the added ion that is its cell's lowest in r²SCAN, with no interaction or barrier. Charge 0 wasn't searched, since all three traps of one electron that we tested gave it to the band in a larger cell. A formation energy has the Fermi level at the same method's conduction edge, counts F from ½F₂ and O from ½O₂ at rest, and has Kumagai and Oba's correction for a charge's images. A level (q/q′) is the Fermi level at which those charges' lowest forms tie. Unless they say otherwise, levels are counted from the same method's conduction edge in the perfect cell, with its atoms at rest, so a positive one is in the band. The valence edge is that cell's highest filled level, and a level under it means that the holes would rather be in the band. Two charges' forms may lie at different places, and what is calculated from both then includes the energy of that move. The edges are from a 2×2×2 mesh through Γ. Electrons that spread over more than a quarter of the atoms are the band's, and give no value. Atoms' charges and spins, lengths and harmonic wavenumbers are r²SCAN's, the last with all but the defect's own atoms held. A free energy adds the ideal gases, those atoms' modes and an O₂'s spin states, less the chosen O's three modes for each O of the film that those atoms include or replace, and no other change in the film's vibrations or edges. To see whether the glass itself had relaxed, each of r²SCAN's forms was undone and relaxed, which can miss a gain. A form one hop away wasn't, and may include one. It's the end of a hop that was recorded, and others may end lower. In, Ga and Zn count as bonded to O, F or N within 2.65, 2.35 and 2.5 Å, and to Cl within 0.35 more. Two anions are bonded within 2.1 Å, or 2.3 with Cl. A metal's count of O leaves out an added O₂. Its bond to O is broken or made if it passes that length by 0.15 Å on both sides. Coordinates are in Å from the middle of the defect's anions, or from the O that has most of a lone hole, as are a form's distances to the chosen site and to other forms. The film's change leaves out any atom that is added or taken out, with its bonds.", "film's_making": "The film is modelled by 8 cubic, periodic and stoichiometric cells of 168 atoms, with no surface and no hydrogen of their own. A learned potential cooled each from a melt, at 30 K/ps from 1,900 to 700 K, at no pressure. Most compositions were cooled more slowly, but those like this one then tend to crystallise. r²SCAN relaxed the cells to zero pressure, though a cube keeps a shear stress of about 1 GPa, and aged them: it put a vacancy (neutral, and +2) or a proton at each O, or a hydride beside each metal atom, relaxed, undid that and relaxed again, and kept any form that was over 0.04 eV lower with no O–O or metal–metal bond. A wider search can still find lower ones. A sputtered or ALD film isn't made so, and its structure may differ.", "known_errors": "At 30 sites of ten such defects in three compositions, r²SCAN's search was repeated with up to twice the starts and other random shakes. Of their 55 forms, 51 kept their energy within 0.05 eV. The other four differed by 0.3 to 0.5 eV (20 to 35% of r²SCAN's mean gap), two each way, so a search can miss a lower form. The two that fell were among the five traps beside F or Cl, so the level (+1/−1) may well be too high, there by 0.15 eV. In cells four times as large, relaxed again in r²SCAN at the lower cutoff and with no new search, 55 formation energies moved by 0.13 eV, and 39 levels by 0.12 (root mean squares; both about 9% of that gap). Those of charged added O, of two holes and of two trapped electrons moved by up to 0.5. At the same structures, 16 r²SCAN levels differed in VASP by 0.04 eV, and 47 formation energies by 0.08 (root mean squares; 3 and 6% of that gap). From each method's conduction edge, 27 two-electron levels of added O, and of N, F or Cl in an O's place, lay on average 0.60 eV higher in r²SCAN than in the RPA with G₀W₀'s edge, and 0.42 higher in HSE06 (20 and 14% of G₀W₀'s gap). DD-PBE0's and HISS's differed from the RPA's by 2 and 4% of it (root mean squares).", "lab_check": "No energy or level of this defect in an amorphous film was compared with a measurement, so those and their trends with composition are unchecked. In crystals, the enthalpies of making ZnF₂ and GaF₃ from their metals' oxides and F₂, with O₂ given off, were compared with measured ones, at 298 K and with r²SCAN's harmonic modes. HSE06's were 2.5% off (0.05 eV for each F; a root mean square), within our bar of 0.2 eV, r²SCAN's and DD-PBE0's 3%, and HISS's 6%. In crystalline In₂O₃ and ZnO, r²SCAN's search found no form that traps further electrons. That agrees with measured films of In₂O₃ and (Mg,Zn)O, in which F is a shallow donor, though most of their F gives no carrier. HSE06's gap of amorphous InGaZnO₄ is 21% under measured ones, and DD-PBE0's and HISS's are 8 to 9% over.", "cell": {"atoms": "In48 Zn24 O96", "side_Å": 13.02, "film's_density_g/cm³": 6.48}, "site": "cell 4, site 144 (In3Zn), an O that was chosen at random, apart from its cell's others", "that_O_in_the_perfect_film": {"its_metals_(and_how_many_O_each_has)": "Zn at 1.98 Å (4 O), In at 2.12 Å (6 O), In at 2.12 Å (5 O), In at 2.59 Å (6 O)", "Bader_charge_e": -1.29, "electron's_potential_energy_over_the_mean_at_O_eV": 0.22, "atoms_within_3.5_Å_of_it_xyz": "O 0.00 0.00 0.00; Zn -1.16 1.58 0.28; In 0.72 -0.01 -1.99; In 1.37 0.03 1.62; In -0.60 -2.51 0.14; O 0.35 -1.95 1.89; O 0.81 -2.19 -1.62; O -0.39 1.96 2.13; O -2.85 0.79 -0.23; O 2.70 0.60 -1.41; O 0.13 2.05 -2.53; O -1.11 -0.58 -3.02; O 2.87 -1.48 0.94; O -0.56 3.41 -0.17; O 2.58 1.80 1.48"}, "cell's_gap_eV": {"r²SCAN": 0.88, "HSE06": 1.9, "DD-PBE0": 2.55, "HISS": 2.79, "HSE06, relaxed": 1.97}, "calculated_static_permittivity_in_the_correction": 14.2, "charges": [{"charge": "+1", "starting_structures": "25", "it_is": "a fluoride ion", "its_anions": [{"atom": "F", "its_metals_(and_how_many_O_each_has)": "Zn at 2.10 Å (3 O), In at 2.14 Å (5 O), In at 2.18 Å (5 O)", "Bader_charge_e": -0.8}], "from_the_chosen_site_Å": 0.34, "film's_change": {"furthest_move": "O by 1.41 Å", "move_over_0.5_Å": "2 O and 1 Zn", "bonds_broken": "1 In–O and 2 Zn–O", "bonds_made": "1 In–O and 1 Zn–O"}, "atoms_within_3.5_Å_xyz": "F 0.00 0.00 0.00; Zn -1.46 1.48 0.30; In 0.58 -0.31 -2.04; In 1.22 -0.16 1.80; O -0.52 1.58 2.08; O 0.05 -2.05 1.87; O 0.55 -2.39 -1.45; O 2.53 0.34 -1.38; O -2.90 0.35 -0.10; O -0.04 1.75 -2.43; In -0.89 -2.96 0.24; O 2.45 1.53 1.53; O -0.76 3.20 -0.09; O 2.66 -1.68 1.03; O -1.29 -0.83 -3.02", "its_own_atoms'_wavenumbers_cm⁻¹": [416, 314, 172], "formation_energy_eV": {"r²SCAN": -1.82, "HSE06": -1.63, "DD-PBE0": -1.35, "HISS": -1.39, "HSE06, relaxed": -1.56}, "of_which_the_images'_correction_in_r²SCAN_eV": 0.11, "to_add_for_a_free_energy_eV": {"against": "1 bar of F₂ and 0.2 bar of O₂", "100 °C": -0.06}}, {"charge": "−1", "starting_structures": "34, of which 34 shared their charge with a band, or had no bond to hold it", "no_form": "r²SCAN found none here, and the hybrids weren't tried."}], "levels_from_the_conduction_edge_eV": "None was found: in r²SCAN no form kept further electrons at the defect, so there it's probably a shallow donor.", "formation_energy_of_this_site's_bare_vacancy,_before_any_settling_elsewhere,_by_charge_eV": {"+2": {"r²SCAN": 2.45, "HSE06": 2.7, "DD-PBE0": 3.27, "HISS": 3.73, "HSE06, relaxed": 2.76}, "0": {"r²SCAN": 4.5, "HSE06": 4.29, "DD-PBE0": 4.3, "HISS": 4.78, "HSE06, relaxed": 4.27}}, "energy_of_filling_it_from_½F₂,_with_electrons_at_the_conduction_edge_eV": {"from charge 0 to +1": {"r²SCAN": -6.32, "HSE06": -5.91, "DD-PBE0": -5.65, "HISS": -6.16, "HSE06, relaxed": -5.83}, "from charge +2 to +1": {"r²SCAN": -4.27, "HSE06": -4.32, "DD-PBE0": -4.62, "HISS": -5.12, "HSE06, relaxed": -4.32}}, "if_it_parts_into_that_vacancy_and_a_distant_ion": {"added_ions_compared_in_this_cell": 2, "formation_energy_of_the_lowest_at_−1_eV": {"r²SCAN": -3.26, "HSE06": -3.16, "DD-PBE0": -3.47, "HISS": -3.89, "HSE06, relaxed": -3.19}, "its_sum_with_the_neutral_vacancy's_eV": {"r²SCAN": 1.25, "HSE06": 1.12, "DD-PBE0": 0.84, "HISS": 0.88, "HSE06, relaxed": 1.08}, "level_(+1/−1)_with_that_sum,_from_the_conduction_edge_eV": {"r²SCAN": 1.53, "HSE06": 1.38, "DD-PBE0": 1.09, "HISS": 1.14, "HSE06, relaxed": 1.32}}, "notes": ["At charge +1, this is the form into which it settled while its hops were searched, 0.05 eV under the first search's lowest in r²SCAN. "], "note_on_the_runs": "A run of rough relaxations has up to four, with the time of all and the steps of the longest.", "run_times": ["rough r²SCAN relaxations of a search, in our DFT code, 20 runs (168 atoms): 55 to 3,186 s each on 4 vCPUs (AMD EPYC, AMD EPYC 9755, Intel Xeon).", "relaxations with a learned potential, and not DFT (168 atoms): 6 s on one shared H100.", "r²SCAN relaxation and single point, in our DFT code, 4 runs (168 atoms): 150 to 388 s each on 8 vCPUs (AMD EPYC, AMD EPYC 9755, Intel Xeon).", "single points in HSE06, DD-PBE0, HISS, with the search for lower states, in our DFT code, 2 runs (168 atoms): 41 to 77 s each on one H100.", "HSE06 relaxation and single point, in our DFT code, 2 runs (168 atoms): 22 to 23 s each on one H100.", "r²SCAN force constants by finite differences, in our DFT code, 3 runs (168 atoms): 185 to 332 s each on 8 vCPUs (AMD EPYC, AMD EPYC 9755).", "the molecule F₂ in each method, with its modes, in our DFT code (2 atoms): 208 s on 8 vCPUs (AMD EPYC 9755).", "the molecule O₂ in each method, in our DFT code (2 atoms): 246 s on 8 vCPUs (AMD EPYC).", "single points in HSE06, DD-PBE0, HISS, with the search for lower states, in our DFT code (168 atoms): 42 s on one H200.", "HSE06 relaxation and single point, in our DFT code (168 atoms): 23 s on one H200.", "single points in r²SCAN, HSE06, DD-PBE0, HISS, with the search for lower states, in our DFT code (168 atoms): 123 s on one H200.", "single points in HSE06, with the search for lower states, in our DFT code (168 atoms): 38 s on one H200."]}